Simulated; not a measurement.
{"formula": "RbPoO2(OH)", "space_group": "P-1", "property": "effective masses", "method": {"name": "r²SCAN without spin–orbit coupling or phonons, as the bare bands' conductivity masses, averaged over each edge's carriers at 300 K", "program": "The DFT code and BoltzTraP2 26.3.1", "known_error": "Without spin–orbit coupling, masses in compounds of Tl, Pb, Bi, Po or At can be far off, and in our tests on two lead chalcogenides were about four times the measured ones or more."}, "notes": ["A carrier's mass is the harmonic mean over directions.", "The distance to the next band is the least at one k-point, among the states within 0.1 eV of the edge.", "Spin–orbit coupling on its heavy atoms can change the masses markedly.", "Coordinates of k are in the reciprocal axes of the conventional cell.", "The remaining notes are on the crystal's structure and ground state.", "Nearly all the compounds of Po from which the hull is built are copies of like elements' compounds, so a missing competing phase is likelier than usual.", "Without spin–orbit coupling, the gap in r²SCAN of a compound of Pb, Bi or Po can be far wider than the real one, as it is in PbTe and Bi₂Te₃.", "With spin–orbit coupling a gap in r²SCAN is usually too narrow, so it needn't be nearer the real one than the gap without."], "values": {"electron_mass_mₑ": 0.96, "electron_masses_by_direction_mₑ": {"at 20° from [101]": 0.54, "at 6° from [11−1]": 1.2, "at 14° from [011]": 2.6}, "electron_density_of_states_mass_mₑ": 1.2, "effective_density_of_conduction_states_at_300_K_per_cm3": 3.2e+19, "conduction_bottom_at": "zone-boundary point k = (0, 0.5, 0)", "distance_to_the_next_conduction_band_eV": 0.71, "hole_mass_mₑ": 2.3, "hole_masses_by_direction_mₑ": {"at 7° from the normal to the ab plane": 1.4, "at 19° from b": 2.4, "at 21° from a": 5.7}, "hole_density_of_states_mass_mₑ": 3.0, "effective_density_of_valence_states_at_300_K_per_cm3": 1.3e+20, "valence_top_at": "zone-boundary point k = (0.5, 0, 0)", "distance_to_the_next_valence_band_eV": 0.37}, "structure": {"cell": {"a": 5.863, "b": 6.975, "c": 6.53, "alpha": 117.89, "beta": 114.54, "gamma": 93.41}, "sites": [["Rb", "2i", 0.1151, 0.3995, 0.2449], ["Po", "2i", 0.3487, 0.0432, 0.6817], ["O", "2i", 0.1462, 0.231, 0.5817], ["O", "2i", 0.3088, 0.8123, 0.2812], ["O", "2i", 0.4646, 0.7038, 0.8749], ["H", "2i", 0.3872, 0.5463, 0.8153]], "relaxed_in": "r²SCAN", "starting_structure": "a guess, made by putting other elements into another crystal's structure, with its cell estimated from like compounds, by learned potentials and a fit to DFT's volumes"}, "ground_state": {"method": "r²SCAN", "program": "dft", "energy_above_hull_meV_per_atom": 0, "magnetic_order": "none"}, "run_times": {"this_property": ["r²SCAN single point with band energies, 5 runs (12 atoms, 48 k-points): from 15 s (bands at 128 k-points) to 31 s (bands at 320 k-points) on 16 vCPUs (Intel Xeon), summing to 1.9 min.", "BoltzTraP2, band interpolation and Boltzmann transport (12 atoms, 3 bands, 646 irreducible k-points): 10 s on 4 vCPUs (AMD EPYC).", "Together these used 31 vCPU-minutes."]}}